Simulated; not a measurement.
{"formula": "NaSbO3", "space_group": "Fd-3m", "property": "refractive index and optical absorption", "method": {"name": "r²SCAN by independent particles, moved to HSE06's gap, without excitons, local fields, phonons or spin–orbit coupling", "program": "dft", "known_error": "In our tests on 54 crystals with direct gaps over 1.2 eV, it missed the refractive index measured below the gap by 3% on average, while Abbe numbers were about a quarter too high, and absorption near the edge was often only half the measured."}, "notes": ["If p, d or f levels of Sb form a band edge, spin–orbit coupling mixes them, which can brighten a weak or forbidden transition, though not one that parity forbids.", "The onsets share the error of HSE06's gap. In our tests on 31 oxides and halides of Zn, Cd, Ga, In, Ge, Sn or Sb, HSE06's gap was nearly always narrower than the measured one, by 0.55 eV on average.", "The remaining notes are on the crystal's structure and ground state.", "A real form can lie above another if it is made at high pressure or temperature. DFT can also misrank two forms, as r²SCAN puts rutile above anatase, and hcp Co above bcc.", "The gap in r²SCAN is typically 20 to 30% too narrow, by our tests."], "caution": "The crystal's structure or ground state is in some doubt; see the notes after the results.", "structure": {"origin_choice": 2, "cell": {"a": 10.261}, "sites": [["Na", "16c", 0, 0, 0], ["Sb", "16d", 0.5, 0.5, 0.5], ["O", "48f", 0.4236, 0.125, 0.125]], "relaxed_in": "r²SCAN", "starting_structure": "a calculated one from the Materials Project"}, "values": {"refractive_index_at_long_wavelengths": 1.75, "electronic_permittivity": 3.06, "refractive_index_at_589_nm": 1.78, "abbe_number": 35, "onset_of_direct_absorption_at_1_per_μm_eV": 4.43, "onset_above_band_gap_eV": 0.9, "onset_of_direct_absorption_at_10_per_μm_eV": 5.1, "direct_absorption_at_589_nm_per_μm": 0, "efficiency_of_an_ideal_solar_cell_0.5_μm_thick_by_direct_absorption_percent": 0.0}, "measured": ["Measured on NaSbO3 (R-3): refractive index 1.75 (powder, commercial grade, about 95% pure)."], "ground_state": {"method": "r²SCAN", "program": "dft", "energy_above_hull_meV_per_atom": 40, "magnetic_order": "none"}, "notes_on_the_results": {"notes": ["Every transition is moved up by 1.00 eV, which makes the least direct gap 3.69 eV, as in HSE06. The band gap in HSE06 is 3.53 eV, and without phonons nothing is absorbed between the two.", "The transition across r²SCAN's least direct gap, at Γ, is forbidden or nearly so: its Kane energy 2|p|²/m is under 0.01 eV. The first transition at that point whose mean Kane energy is 1 eV or more lies 0.86 eV higher.", "Direct absorption that is under 1 per μm, but can still matter in a thick piece, begins at the least direct gap of 3.69 eV.", "Up to 11 eV, the mean ε₂, smoothed by 0.1 eV, has peaks of 2.2 at 7.9 eV, 2.8 at 9.4 eV, 3.5 at 10.0 eV and 4.3 at 10.6 eV.", "The remaining notes are on the crystal's structure and ground state.", "The crystal lies 40 meV per atom above another structure of this formula, a measured one (COD 9005220) in space group R-3."]}, "run_times": {"this_property": ["HSE06 single point with band energies (20 atoms, 4×4×4 k-mesh, bands at 1 k-point): 34 s on 16 vCPUs (AMD EPYC).", "r²SCAN single point with independent-particle optics, 2 runs (20 atoms, 4×4×4 k-mesh): 12 s (1 k-point for the optics, 32 empty bands) and 2.5 min (59 empty bands, k·p interpolation between the k-points) on 4 vCPUs (AMD EPYC).", "Together these used 20 vCPU-minutes."]}}